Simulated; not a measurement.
{"material": "amorphous SiO₂/largely crystalline HfO₂ with an oxide layer of 75% Pb and 25% Sm", "family": "dipole layers between amorphous silica and largely crystalline hafnia", "design": {"dopant": "Pb", "codopant": "Sm", "share": 25}, "added_cations_1e14_per_cm2": {"Pb": 5.44, "Sm": 1.81}, "method": "Learned potentials made this structure. NEP89 quenched the two films, and PET-MAD relaxed them, and then, with every mass set to 25 u, melted the middle of the stack at 5000 K, held it at 3200 K for 4.5 ps, cooled it to 1400 K in 9 ps and then to 100 K, and relaxed it. r²SCAN in our DFT code at 500 eV (PAW, Γ point, dipole correction) then relaxed it for up to 12 steps, towards 0.12 eV/Å. Atoms tagged 0 stayed where the potentials put them, and those tagged 2 moved as one body. The undoped stacks' and crystalline oxides' values were calculated beforehand in our DFT code, with the same PAW files. A threshold shift is the vacuum step of a blank, which is the same stack with a layer of HfO₂, less this stack's. The learned potential is poor for open 4f shells, so it melted Y in place of Sm, and only the DFT relaxation tells the two apart. There Sm is trivalent, with its 4f electrons held in the core, so their levels are left out of the gap.", "check_against_measurements": "This method missed its check: for six elements, differences between mean shifts were 0.32 V off, where 0.25 was allowed and predicting no change gives 0.44. That supports a large change's direction, and not its size. The other quantities are unchecked. No measured shift was compared for Pb. No measured shift was compared for Sm.", "limits": "There is no silicon channel, gate metal or fixed charge, and the layer was put at the interface by hand. The potentials have no explicit long-range electrostatics. PET-MAD's energies favour large dipoles more than r²SCAN's do, so it probably exaggerates differences between layers. The slab's free faces can set its gap. The melt's height is fixed by an assumed volume for each oxide, which the added thickness mostly repeats.", "note": "This is one small glass. Its step scatters from glass to glass by 0.6 to 1.2 V, depending on the layer, so only the mean of many is a prediction. A state's shares are as our DFT code divides it among the atoms, and another division would give other shares.", "caution": "Some of these results are doubtful; see the notes after them.", "zero_of_the_shifts": "The blank only adds HfO₂ to HfO₂, which should shift nothing, yet its vacuum step lies 0.26 ± 0.05 V from that of the stack with no layer, for an unknown cause. So the zero of these shifts is unsure by about that much, and those from the blank were mostly more negative than the measured ones.", "threshold_shift_of_all_cells_V": {"mean": -0.701, "standard_error": 0.072, "cells": 126, "mean_from_the_stack_with_no_layer": -0.436}, "r2SCAN": {"vacuum_step_hafnia_less_silica_eV": -1.469, "slab_gap_eV": 3.68, "highest_filled_state_shares": {"O": 0.74, "Si": 0.0, "Hf": 0.02, "Pb": 0.24, "Sm": 0.0}, "lowest_empty_state_shares": {"O": 0.41, "Si": 0.01, "Hf": 0.03, "Pb": 0.54, "Sm": 0.01}, "threshold_shift_V": -0.157, "largest_force_left_eV_per_angstrom": 0.109, "dopants": {"Pb": {"effective_coordination_number": 3.21, "oxygen_bond_angstrom": 2.32, "share_of_its_oxygens_on_Si": 0.33, "share_of_its_oxygens_on_Hf": 0.53}, "Sm": {"effective_coordination_number": 6.9, "oxygen_bond_angstrom": 2.413, "share_of_its_oxygens_on_Si": 0.17, "share_of_its_oxygens_on_Hf": 0.75}}, "Si_O_Si_bridges": 47, "oxygens_on_one_Si": 3, "O_O_bonds": 0}, "structure_from_the_learned_potentials": {"cell_angstrom": [10.5, 10.5, 30.0], "elements": "O Si O O O O O O O O O O O Si Si Si O O Si Si O O O O Si Si O Si Si O Si O Si O O O O Si O Si Si O O O Si O O O O O Si O O O O O O O Si O Si O Si O O Si Si Si Si O O O O Hf O O O Hf O O O Hf O O Hf O O Hf Hf O O Hf O O O O Hf O O O O Hf Hf O Hf O Hf Hf O Hf O O O Hf O O Hf O O Hf O O O Hf Hf O Hf O O O O Hf Hf O O Hf O O O O O Hf O O Pb Pb Pb O Pb O O O Pb O O O Pb O Sm Sm O", "tags": "10011000111011110011001000001110011011000111110101101001111000011100110012112122211122112221111112212122222121121222112122112111221221122111222111111111111111111", "positions_angstrom": [[9.512, 7.568, 12.258], [8.002, 7.991, 6.258], [7.133, 3.147, 7.629], [8.097, 6.413, 9.642], [1.364, 6.726, 10.999], [8.863, 3.274, 5.722], [6.727, 7.056, 5.872], [1.797, 2.548, 8.708], [7.039, 8.064, 17.098], [3.424, 5.152, 10.985], [1.968, 0.326, 12.872], [3.029, 1.208, 6.794], [9.999, 10.158, 12.346], [6.148, 10.436, 11.907], [9.878, 3.546, 11.878], [4.076, 7.226, 14.142], [7.755, 9.486, 5.597], [6.931, 1.698, 5.373], [4.86, 5.267, 11.717], [3.274, 9.86, 12.528], [6.109, 5.636, 8.005], [7.339, 0.576, 7.733], [10.372, 3.488, 10.346], [2.779, 5.827, 8.61], [5.842, 5.8, 6.418], [6.678, 1.872, 8.5], [9.803, 2.257, 8.177], [6.895, 0.259, 6.174], [4.192, 9.233, 9.884], [0.971, 6.81, 13.774], [0.354, 6.565, 12.332], [10.271, 7.116, 8.39], [10.006, 3.238, 6.859], [4.811, 10.275, 12.9], [4.556, 6.07, 13.098], [5.298, 10.439, 6.176], [6.943, 4.074, 10.022], [6.864, 2.888, 11.255], [10.113, 4.796, 7.305], [2.876, 5.554, 7.01], [8.895, 7.682, 9.048], [7.166, 1.77, 10.014], [8.273, 3.336, 12.079], [5.628, 9.73, 10.504], [8.979, 9.032, 11.743], [0.137, 2.283, 12.656], [8.03, 8.326, 7.843], [3.73, 7.682, 9.997], [1.516, 6.285, 6.425], [7.484, 9.494, 12.249], [0.599, 0.815, 12.053], [4.183, 9.732, 8.342], [6.445, 1.503, 12.193], [0.881, 2.665, 6.21], [4.234, 6.1, 6.287], [9.086, 8.871, 10.133], [3.107, 9.883, 10.916], [5.404, 7.81, 14.827], [2.748, 6.381, 10.135], [3.01, 3.944, 6.817], [10.464, 6.344, 6.966], [6.355, 4.455, 5.602], [4.367, 0.51, 7.38], [10.233, 5.046, 12.339], [0.611, 1.005, 10.426], [6.721, 5.566, 9.524], [2.219, 2.569, 7.128], [7.271, 3.165, 6.017], [0.374, 2.272, 9.414], [5.787, 6.18, 10.728], [9.401, 7.14, 5.96], [5.075, 1.674, 8.282], [9.186, 9.608, 18.769], [9.161, 10.052, 24.2], [3.91, 7.274, 20.992], [2.175, 1.797, 18.913], [5.66, 8.588, 22.806], [8.991, 5.897, 20.565], [2.16, 0.811, 22.62], [2.161, 3.336, 22.808], [7.411, 0.845, 24.575], [7.367, 8.522, 19.093], [3.834, 4.177, 17.404], [8.964, 4.376, 14.861], [7.41, 7.47, 23.096], [3.909, 6.096, 24.567], [7.743, 3.195, 17.18], [3.73, 3.159, 19.223], [2.161, 10.053, 24.201], [3.912, 8.904, 24.627], [9.159, 0.806, 22.616], [5.658, 0.665, 20.447], [7.398, 1.955, 20.914], [9.148, 1.806, 18.935], [7.401, 9.943, 20.649], [7.382, 7.23, 20.943], [7.478, 3.266, 19.271], [3.911, 0.846, 24.571], [2.161, 8.586, 22.809], [5.706, 9.89, 18.825], [5.661, 6.062, 22.614], [2.422, 5.966, 20.492], [3.91, 2.221, 23.1], [9.16, 3.331, 22.811], [5.661, 4.805, 24.196], [7.408, 3.656, 24.626], [3.909, 7.472, 23.098], [0.359, 2.925, 18.992], [7.41, 8.904, 24.623], [3.939, 8.618, 19.095], [3.865, 1.974, 20.961], [0.412, 3.653, 24.626], [7.383, 4.647, 20.882], [5.662, 10.054, 24.2], [9.162, 8.583, 22.808], [0.408, 6.094, 24.576], [9.145, 0.476, 20.474], [5.598, 7.313, 19.086], [9.164, 6.055, 22.615], [2.079, 0.44, 20.5], [2.155, 6.06, 22.617], [3.911, 3.655, 24.626], [1.776, 4.404, 19.337], [0.231, 8.346, 19.029], [0.41, 7.466, 23.101], [2.897, 6.736, 18.696], [5.755, 5.844, 20.462], [3.91, 10.01, 20.632], [0.411, 8.902, 24.627], [7.41, 6.097, 24.567], [8.973, 7.119, 19.014], [2.16, 4.804, 24.199], [7.409, 2.218, 23.101], [0.495, 6.911, 20.686], [4.059, 4.672, 20.532], [0.411, 2.218, 23.1], [5.66, 3.338, 22.805], [9.412, 4.341, 19.384], [5.577, 2.224, 18.995], [0.432, 1.955, 20.916], [5.663, 0.812, 22.619], [9.161, 4.803, 24.2], [0.408, 0.843, 24.571], [0.324, 9.831, 20.732], [1.365, 8.322, 15.334], [5.818, 9.666, 16.127], [5.661, 3.178, 16.188], [4.128, 8.63, 17.102], [9.453, 2.461, 15.744], [3.18, 6.601, 15.4], [0.639, 7.279, 17.281], [5.644, 3.876, 12.096], [7.529, 5.434, 13.598], [6.328, 5.198, 15.619], [2.018, 9.397, 18.976], [0.459, 3.606, 17.065], [8.462, 5.484, 16.832], [6.28, 4.887, 18.664], [5.221, 6.599, 16.933], [1.927, 5.393, 17.132], [3.178, 8.421, 13.352]]}, "structure_after_r2SCAN": {"cell_angstrom": [10.5, 10.5, 30.0], "elements": "O Si O O O O O O O O O O O Si Si Si O O Si Si O O O O Si Si O Si Si O Si O Si O O O O Si O Si Si O O O Si O O O O O Si O O O O O O O Si O Si O Si O O Si Si Si Si O O O O Hf O O O Hf O O O Hf O O Hf O O Hf Hf O O Hf O O O O Hf O O O O Hf Hf O Hf O Hf Hf O Hf O O O Hf O O Hf O O Hf O O O Hf Hf O Hf O O O O Hf Hf O O Hf O O O O O Hf O O Pb Pb Pb O Pb O O O Pb O O O Pb O Sm Sm O", "tags": "10011000111011110011001000001110011011000111110101101001111000011100110012112122211122112221111112212122222121121222112122112111221221122111222111111111111111111", "positions_angstrom": [[9.552, 7.581, 12.268], [8.002, 7.991, 6.258], [7.133, 3.147, 7.629], [8.104, 6.421, 9.65], [1.405, 6.772, 11.017], [8.863, 3.274, 5.722], [6.727, 7.056, 5.872], [1.797, 2.548, 8.708], [7.176, 8.32, 16.842], [3.418, 5.134, 10.952], [1.995, 0.396, 12.811], [3.029, 1.208, 6.794], [10.032, 10.164, 12.341], [6.192, 10.456, 11.896], [9.917, 3.584, 11.862], [4.157, 7.353, 13.946], [7.755, 9.486, 5.597], [6.931, 1.698, 5.373], [4.861, 5.248, 11.664], [3.296, 9.955, 12.426], [6.109, 5.636, 8.005], [7.339, 0.576, 7.733], [10.403, 3.513, 10.331], [2.779, 5.827, 8.61], [5.842, 5.8, 6.418], [6.678, 1.872, 8.5], [9.803, 2.257, 8.177], [6.895, 0.259, 6.174], [4.222, 9.245, 9.874], [0.989, 6.861, 13.814], [0.412, 6.596, 12.353], [10.271, 7.116, 8.39], [10.006, 3.238, 6.859], [4.812, 10.376, 12.847], [4.574, 6.084, 13.022], [5.298, 10.439, 6.176], [6.997, 4.077, 10.005], [6.899, 2.901, 11.246], [10.113, 4.796, 7.305], [2.876, 5.554, 7.01], [8.895, 7.682, 9.048], [7.155, 1.769, 10.01], [8.312, 3.378, 12.048], [5.66, 9.716, 10.51], [9.007, 9.038, 11.745], [0.152, 2.311, 12.643], [8.03, 8.326, 7.843], [3.734, 7.706, 10.02], [1.516, 6.285, 6.425], [7.514, 9.498, 12.254], [0.598, 0.846, 12.031], [4.183, 9.732, 8.342], [6.54, 1.51, 12.203], [0.881, 2.665, 6.21], [4.234, 6.1, 6.287], [9.099, 8.869, 10.135], [3.138, 9.999, 10.822], [5.509, 7.971, 14.535], [2.76, 6.395, 10.133], [3.01, 3.944, 6.817], [10.464, 6.344, 6.966], [6.355, 4.455, 5.602], [4.367, 0.51, 7.38], [10.324, 5.07, 12.314], [0.577, 1.015, 10.41], [6.741, 5.558, 9.507], [2.219, 2.569, 7.128], [7.271, 3.165, 6.017], [0.372, 2.285, 9.405], [5.775, 6.165, 10.676], [9.401, 7.14, 5.96], [5.075, 1.674, 8.282], [9.298, 9.907, 18.518], [9.296, 10.326, 23.929], [4.029, 7.557, 20.731], [2.302, 2.059, 18.653], [5.796, 8.863, 22.536], [9.123, 6.184, 20.297], [2.296, 1.086, 22.349], [2.297, 3.611, 22.537], [7.546, 1.12, 24.305], [7.482, 8.809, 18.814], [3.988, 4.421, 17.147], [9.03, 4.481, 14.641], [7.545, 7.744, 22.826], [4.044, 6.371, 24.297], [7.839, 3.449, 16.968], [3.839, 3.44, 18.976], [2.296, 10.328, 23.93], [4.047, 9.178, 24.357], [9.294, 1.08, 22.346], [5.782, 0.948, 20.17], [7.539, 2.23, 20.657], [9.267, 2.084, 18.684], [7.511, 10.222, 20.393], [7.518, 7.514, 20.682], [7.609, 3.552, 19.036], [4.046, 1.12, 24.3], [2.296, 8.861, 22.538], [5.831, 10.198, 18.544], [5.797, 6.337, 22.344], [2.565, 6.256, 20.202], [4.046, 2.496, 22.83], [9.296, 3.606, 22.541], [5.796, 5.08, 23.926], [7.543, 3.93, 24.356], [4.044, 7.747, 22.827], [0.484, 3.184, 18.745], [7.545, 9.178, 24.352], [4.06, 8.93, 18.793], [3.985, 2.256, 20.695], [0.547, 3.927, 24.356], [7.517, 4.933, 20.633], [5.797, 10.329, 23.929], [9.298, 8.857, 22.538], [0.543, 6.368, 24.306], [9.252, 0.752, 20.217], [5.717, 7.637, 18.87], [9.299, 6.33, 22.345], [2.203, 0.711, 20.238], [2.29, 6.335, 22.347], [4.047, 3.93, 24.355], [1.909, 4.657, 19.087], [0.332, 8.642, 18.8], [0.546, 7.741, 22.831], [3.061, 6.996, 18.408], [5.888, 6.143, 20.216], [4.038, 10.297, 20.354], [0.547, 9.177, 24.357], [7.545, 6.371, 24.297], [9.092, 7.408, 18.753], [2.296, 5.079, 23.929], [7.545, 2.493, 22.831], [0.628, 7.192, 20.421], [4.198, 4.963, 20.257], [0.546, 2.492, 22.83], [5.796, 3.612, 22.535], [9.562, 4.622, 19.138], [5.711, 2.534, 18.755], [0.562, 2.222, 20.656], [5.799, 1.086, 22.348], [9.296, 5.078, 23.929], [0.544, 1.118, 24.301], [0.438, 10.103, 20.479], [1.446, 8.606, 15.15], [5.963, 9.856, 15.769], [5.768, 3.357, 15.951], [4.235, 8.941, 16.806], [9.513, 2.586, 15.57], [3.286, 6.805, 15.231], [0.755, 7.613, 17.05], [5.647, 3.86, 12.041], [7.612, 5.584, 13.371], [6.482, 5.369, 15.378], [2.132, 9.677, 18.726], [0.541, 3.769, 16.808], [8.589, 5.681, 16.547], [6.437, 5.215, 18.417], [5.302, 6.758, 16.742], [1.981, 5.621, 16.78], [3.205, 8.469, 13.134]]}, "notes_on_the_results": {"known_limit": "Where our DFT code holds a lanthanide's 4f shell in the core, it uses pslibrary's PAW files with an added f projector. That projector was set by agreement with VASP, so a repeat in VASP isn't wholly independent. "}, "run_times": ["melt and quench of 2 cells with the learned potential PET-MAD, 64 runs (161 atoms): 2,015 to 6,331 s each on 4 vCPUs (AMD EPYC, Intel Xeon).", "r²SCAN relaxation in our DFT code, 127 runs (161 atoms): 126 to 974 s each on 16 vCPUs (AMD EPYC, Intel Xeon).", "HSE06 single point in our DFT code, 4 runs (161 atoms): 677 to 1,255 s each on 16 vCPUs (AMD EPYC, Intel Xeon)."]}